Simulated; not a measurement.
{"formula": "Sc2(HPO3)3", "space_group": "P6_3/m", "property": "elastic stiffness", "method": {"name": "r²SCAN, from the stresses under strains of about 1% with the atoms relaxed, at 0 K", "program": "dft", "known_error": "In our tests of r²SCAN on semiconductors and insulators without moments, the bulk modulus was typically 6% from the measured one (167 crystals), and the shear modulus 4%, mostly too high (57)."}, "notes": ["The constants are the independent ones, in Voigt's notation, with x along a and y in the plane of a and b.", "The first three moduli are a polycrystal's, as Hill's means of Reuss's and Voigt's bounds, and they give the sound speeds and the Debye temperature. The hydrostatic bulk modulus is a single crystal's, in the limit of zero pressure. The minimum conductivity is Cahill's estimate of what vibrations alone would carry in the same solid fully disordered, at high temperature, and isn't the crystal's.", "An elastically stable crystal can still have unstable vibrations.", "The remaining notes are on the crystal's structure and ground state.", "The gap in r²SCAN is typically 20 to 30% too narrow, by our tests."], "caution": "Some of these results are doubtful; see the notes after them.", "values": {"bulk_modulus_GPa": 19.7, "shear_modulus_GPa": 14.4, "young_modulus_GPa": 34.7, "poisson_ratio": 0.21, "elastically_stable": true, "elastic_constants_GPa": {"C11": 22.2, "C12": 11.0, "C13": 9.6, "C33": 105, "C44": 23.2}, "density_g_per_cm3": 2.34, "hydrostatic_bulk_modulus_GPa": 16.1, "bulk_modulus_bounds_GPa": [16.1, 23.4], "shear_modulus_bounds_GPa": [10.4, 18.4], "universal_anisotropy_index": 4.3, "bulk_over_shear_modulus": 1.37, "young_moduli_along_x_y_z_GPa": [16.5, 16.5, 99.8], "linear_compressibilities_along_x_y_z_per_TPa": [28.9, 28.9, 4.22], "longitudinal_sound_speed_km_per_s": 4.08, "transverse_sound_speed_km_per_s": 2.48, "mean_sound_speed_km_per_s": 2.74, "debye_temperature_K": 340, "minimum_lattice_thermal_conductivity_W_per_m_K": 0.87}, "structure": {"cell": {"a": 8.375, "c": 7.716}, "sites": [["Sc", "4f", "1/3", "2/3", 0.0459], ["H", "6h", 0.0076, 0.1766, 0.25], ["P", "6h", 0.355, 0.0421, 0.25], ["O", "6h", 0.139, 0.4997, 0.25], ["O", "12i", 0.1511, 0.7118, 0.5853]], "relaxed_in": "r²SCAN", "starting_structure": "a measured one from the Crystallography Open Database"}, "ground_state": {"method": "r²SCAN", "program": "dft", "energy_above_hull_meV_per_atom": 8, "magnetic_order": "none"}, "notes_on_the_results": {"notes": ["The crystal is so anisotropic that its polycrystal's moduli are only a rough guide."]}, "run_times": {"this_property": ["r²SCAN relaxation in a fixed cell for the elastic constants, 5 runs (34 atoms, 4×4×4 k-mesh): from 11 s (2 steps) to 65 s (7 steps) on 16 vCPUs (AMD EPYC), summing to 2.9 min."]}}